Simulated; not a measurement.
{"formula": "CaMn3Al9", "space_group": "C2/m", "property": "electric field gradients and quadrupole couplings", "method": {"name": "r²SCAN", "program": "dft", "known_error": "In our tests on 74 crystals, none a known magnet or with a U, 83 quadrupole couplings lay typically 10% from the measured ones, but small ones can be far off, and in four salts with nearly degenerate d orbitals Fe's Mössbauer splittings were mostly 1.6 to 3 times too large."}, "notes": ["The gradients are for atoms at rest. Vzz is the tensor's principal value of largest size. A coupling is the size of eQVzz/h, for the isotope's tabulated quadrupole moment Q (Stone, IAEA, INDC(NDS)-0833, 2021). A site's number counts its element's sites in the structure's order.", "The gradients are those of the magnetic state, whose order, uneven filling of the orbitals or slight distortion can give a site a gradient or an asymmetry that the structure's symmetry forbids. Where it makes a site's atoms differ, the largest is given. An NQR line leaves out the hyperfine field of that order, which would split it.", "The remaining notes are on the crystal's structure and ground state.", "r²SCAN can give a metal moments that are too large, or that the real one lacks, and can choose the wrong order."], "caution": "Some of these results are doubtful; see the notes after them.", "structure": {"cell": {"a": 5.136, "b": 12.822, "c": 6.805, "beta": 111.55}, "sites": [["Ca", "2a", 0, 0, 0], ["Mn", "2d", 0, 0.5, 0.5], ["Mn", "4e", 0.25, 0.25, 0], ["Al", "2c", 0, 0, 0.5], ["Al", "8j", 0.0983, 0.3865, 0.2187], ["Al", "8j", 0.1784, 0.1756, 0.3427]], "relaxed_in": "r²SCAN", "starting_structure": "a calculated one from the Materials Project"}, "values": {"sites": {"Ca": {"Vzz_1e21_V_per_m2": 1.16, "asymmetry": 0.43, "isotope": "43Ca", "quadrupole_coupling_size_MHz": 1.15, "highest_NQR_line_MHz": 0.241}, "Mn1": {"Vzz_1e21_V_per_m2": -0.91, "asymmetry": 0.68, "isotope": "55Mn", "quadrupole_coupling_size_MHz": 7.25, "highest_NQR_line_MHz": 2.02}, "Mn2": {"Vzz_1e21_V_per_m2": -3.3, "asymmetry": 0.71, "isotope": "55Mn", "quadrupole_coupling_size_MHz": 26.3, "highest_NQR_line_MHz": 7.31}, "Al1": {"Vzz_1e21_V_per_m2": -2.59, "asymmetry": 0.19, "Vzz_axis": "along a (towards a neighbouring Mn)", "isotope": "27Al", "quadrupole_coupling_size_MHz": 9.18, "highest_NQR_line_MHz": 2.73}, "Al2": {"Vzz_1e21_V_per_m2": 2.73, "asymmetry": 0.82, "Vzz_axis": "at 88° to its shortest bond (to Mn)", "isotope": "27Al", "quadrupole_coupling_size_MHz": 9.68, "highest_NQR_line_MHz": 2.63}, "Al3": {"Vzz_1e21_V_per_m2": 1.62, "asymmetry": 0.93, "Vzz_axis": "towards a neighbouring Al", "isotope": "27Al", "quadrupole_coupling_size_MHz": 5.75, "highest_NQR_line_MHz": 1.54}}}, "ground_state": {"method": "r²SCAN", "program": "dft", "energy_above_hull_meV_per_atom": 3, "magnetic_order": "antiferromagnetic"}, "notes_on_the_results": {"notes": ["By Löwdin's projections, Al1's p orbital along the axis of Vzz holds 0.87 electrons, and the two across it 0.73 each on average; Al2's p orbital along the axis of Vzz holds 0.68 electrons, and the two across it 0.83 each on average; Al3's p orbital along the axis of Vzz holds 0.66 electrons, and the two across it 0.79 each on average. These counts move charge from anions to cations, so they compare only between sites with like neighbours, and to about 0.03 electron. In our tests an imbalance of under 0.2 electron followed the gradient poorly.", "At Ca, Mn1 and Mn2, a coarser mesh of k-points may change the gradient by up to a quarter, or by 0.04 × 10²¹ V/m² where it is small.", "Where the asymmetry is near 1, Vzz's sign and axis say little.", "The remaining notes are on the crystal's structure and ground state.", "Against the structure on which the magnetic orders were first compared, the lowest one's relaxation strains the crystal by up to 1.5% and shifts atoms by up to 0.05 Å."]}, "run_times": {"this_property": ["r²SCAN single point with electric field gradients, 2 runs (26 atoms, spin-polarised): 30 s (135 k-points) and 38 s (224 k-points) on 16 vCPUs (AMD EPYC).", "r²SCAN single point (26 atoms, 240 k-points, spin-polarised): 51 s on 16 vCPUs (AMD EPYC).", "Together these used 32 vCPU-minutes."]}}